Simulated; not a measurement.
{"formula": "SrCuGa2Si", "space_group": "Imm2", "property": "optical response and colour of a metal", "method": {"name": "r²SCAN", "program": "dft", "known_error": "In our tests on 21 metals, its reflectance near 633 nm missed the measured one by 4 percentage points in the median, but by 19 to 28 in copper, TiN and AuAl₂, and in an earlier test by 38 in VN."}, "notes": ["The spectrum is that of independent particles, without local fields or spin–orbit coupling. The free electrons' damping isn't calculated, but taken as 0.1 eV. The transitions between bands are smeared by 0.1 eV, and their lifetimes, which would smooth peaks and dips, are left out.", "A reflectance is a flat surface's at normal incidence, and the colour is that of its mirror reflection in daylight. They and ε are means over polarisations. The film is free-standing and has that mean ε, and the sunlight is AM1.5G. The sphere is far smaller than the wavelength, and a value for a range is a mean over photon energy. The dip is the lowest clear local minimum from 390 to 750 nm, and its place is only rough.", "r²SCAN puts the filled d bands of Cu too high, so any transitions from them begin too low, in a true metal by some tenths of an eV.", "The lowest plasmon is taken as the first energy at which ε₁ rises through zero with an ε₂ under 2, or under 5 if that zero is sharp. The strongest peak of energy loss can lie far higher. Over 8 eV ε₁ often grazes zero, so the plasmon can be many eV wide, and another zero could have counted. Its energy hasn't been tested against measurement."], "structure": {"cell": {"a": 4.182, "b": 4.258, "c": 10.597}, "sites": [["Sr", "2a", 0, 0, 0], ["Cu", "2b", 0, 0.5, 0.2589], ["Ga", "2a", 0, 0, 0.6185], ["Ga", "2b", 0, 0.5, 0.7492], ["Si", "2a", 0, 0, 0.3813]], "relaxed_in": "r²SCAN", "starting_structure": "a calculated one from the Alexandria database"}, "values": {"unscreened_plasma_energy_of_free_electrons_eV": 4.6, "least_unscreened_plasma_energy_over_polarisations_eV": 3.28, "polarisation_of_plasmon_and_onset": "along a", "lowest_plasmon_eV": 13.66, "interband_onset_eV": null, "reflectance_percent": {"450 nm": 56, "550 nm": 52, "633 nm": 46, "650 nm": 46}, "permittivity_at_633_nm": {"ε1": 6.4, "ε2": 18}, "dip_in_reflectance": {"wavelength_nm": 680, "reflectance_percent": 46}, "interband_ε2": {"0.5 eV": 29, "0.75 eV": 28, "1 eV": 18, "1.25 eV": 15, "1.5 eV": 17, "2 eV": 17, "3 eV": 18, "5 eV": 7.8}, "colour_CIELAB": {"L*": 77, "a*": -4, "b*": -5, "C*": 6}, "sunlight_absorbed_by_an_opaque_piece_percent": 45, "daylight_through_a_10_nm_film_percent": 21, "width_of_hyperbolic_range_eV": 0.07, "absorption_of_a_small_sphere_in_water_um2_per_um3": {"400 to 700 nm": 11, "700 to 1350 nm": 7.2}, "mean_interband_ε2_from_800_to_2500_nm": 22}, "ground_state": {"method": "r²SCAN", "program": "dft", "energy_above_hull_meV_per_atom": 41, "magnetic_order": "none"}, "notes_on_the_results": {"notes": ["The free electrons' plasma energy is 4.60 eV (5.4 along a, 4.9 along b and 3.3 along c). The plasmon is given for light polarised along a, where the crystal conducts best. That polarisation's ε₁ first rises through zero at 1.52 eV, but with an ε₂ of 12 that is too damped to count as a plasmon. The lowest zero that is sharp, or has little loss, is the plasmon at 13.66 eV.", "Up to 8 eV, the mean ε₂ of the transitions between bands has local peaks of 38 at 0.6 eV and 24 at 2.4 eV. For light polarised along a, the ε₂ of the transitions between bands is already over 1 at 0.3 eV, the lowest energy that is looked at, so no onset is given. A clear window, in which it stays under 1 just above the plasmon, is looked for only where the plasmon lies under 5 eV.", "At 633 nm, by axis, ε is 8.4 + 10i along a, 9.3 + 14i along b and 1.4 + 29i along c. Depending on the polarisation, it reflects 37% along a, 42% along b and 59% along c, a contrast of 21 points by the unrounded values.", "Between 0.5 and 5 eV, a small sphere of it in water absorbs with its most prominent peak at 1.32 eV, where its cross-section for each volume is 11 μm² per μm³ and ε is −2.7 + 6.8i for the polarisation that absorbs most. By 5 eV that cross-section has risen further, to 69. The sphere's plasmon needs ε₁ near −3.5 and a small ε₂.", "From 0.88 eV to 0.95 eV the crystal is hyperbolic: ε₁ is negative for one polarisation and positive for another, and in both larger in size than ε₂. The loss matters least at 0.92 eV, where ε is −22 + 19i along a, −32 + 25i along b and 21 + 20i along c. Its lower end is set by the positive ε₁, and just beyond it ε is 19 + 19i along c. Its upper end is set by the positive ε₁, and just beyond it ε is 22 + 22i along c."]}, "run_times": {"this_property": ["r²SCAN single point with independent-particle optics (5 atoms, 768 k-points, 384-point k-mesh for the optics, 64 bands, k·p interpolation between the k-points): 69 s on 4 vCPUs (AMD EPYC)."]}}